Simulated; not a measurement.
{"formula": "Nd4V5Si4O22", "space_group": "P-1", "property": "band gap and magnetic moments under pressure", "method": {"name": "r²SCAN+U (U = 1 eV on V), from cells of slightly less and more volume with the shape and atoms relaxed, at 0 K", "program": "our DFT code", "known_error": "In our tests of r²SCAN on nine mostly stiff crystals without moments, the gap's dE/d ln V was on average 1.0 eV from the measured one and its dE/dP 7 meV per GPa, though a soft crystal's error per GPa can be many times that, and those tests say nothing of a magnet's slopes; none of those tests used our PAW files with 4f in the core."}, "notes": ["With 4f held in the core, the band edges are those of the other electrons, and the real crystal may have a 4f level between them.", "The remaining notes are on the crystal's structure and ground state.", "Nd is calculated as trivalent, with its 4f electrons held in the core, so their moment and levels are left out. Its PAW file is pslibrary's, regenerated with an added f projector that was set by agreement with VASP.", "In our tests on oxides, the gap in r²SCAN with a U missed measured ones by 0.5 eV on average, and was about as often too wide as too narrow.", "r²SCAN+U can choose the wrong magnetic order, or give one to a crystal that really has none.", "With a U, an order of the d orbitals can distort a crystal far more than it really does."], "caution": "The crystal's structure or ground state is in some doubt; see the notes after the results.", "values": {"gap_slope_with_pressure_meV_per_GPa": -15.0, "gap_slope_with_log_volume_eV": 2.5, "least_direct_gap_slope_with_log_volume_eV": 1.53, "log_moment_slope_with_log_volume": 0.09, "hydrostatic_bulk_modulus_GPa": 166}, "structure": {"cell": {"a": 5.614, "b": 7.236, "c": 11.041, "alpha": 80.16, "beta": 89.72, "gamma": 67.55}, "sites": [["Nd", "2i", 0.1332, 0.7125, 0.2568], ["Nd", "2i", 0.4152, 0.145, 0.251], ["V", "1a", 0, 0, 0], ["V", "1b", 0, 0, 0.5], ["V", "1c", 0, 0.5, 0], ["V", "1d", 0.5, 0, 0], ["V", "1e", 0.5, 0.5, 0], ["Si", "2i", 0.2011, 0.5921, 0.7293], ["Si", "2i", 0.3669, 0.2754, 0.5428], ["O", "2i", 0.0137, 0.4511, 0.1835], ["O", "2i", 0.0624, 0.8229, 0.6604], ["O", "2i", 0.1503, 0.7001, 0.0143], ["O", "2i", 0.2165, 0.1209, 0.5835], ["O", "2i", 0.2383, 0.0448, 0.868], ["O", "2i", 0.2466, 0.4367, 0.6348], ["O", "2i", 0.2723, 0.9557, 0.1297], ["O", "2i", 0.3233, 0.3747, 0.4009], ["O", "2i", 0.3298, 0.8441, 0.408], ["O", "2i", 0.3607, 0.2863, 0.0221], ["O", "2i", 0.4649, 0.548, 0.8079]], "relaxed_in": "r²SCAN+U (U = 1 eV on V)", "starting_structure": "a measured one from the Crystallography Open Database"}, "ground_state": {"method": "r²SCAN+U", "program": "our DFT code", "energy_above_hull_meV_per_atom": 0, "band_gap_eV": 0.34, "magnetic_order_without_4f_moments": "ferromagnetic", "kind_of_order_is_decided_in_this_method": false}, "notes_on_the_results": {"notes": ["With 1% less and more volume (steps of 0.01 in ln V), and the shape and atoms relaxed, in the same magnetic order, the pressure changes by +1.70 and −1.62 GPa, which is a bulk modulus of 166 GPa. Each 1% of volume changes a by 0.36%, b by 0.35% and c by 0.27%, and the angles too.", "The r²SCAN+U gap changes by −25 meV when squeezed and by +25 meV when stretched, so dE/d ln V is 2.50 eV and dE/dP is −15.0 meV per GPa.", "The least direct gap changes by −15 meV when squeezed and by +16 meV when stretched, so its dE/d ln V is 1.53 eV and its dE/dP is −9.2 meV per GPa.", "The integral of the spin density's size, which is 0.28 μB per atom, changes by −0.09% when squeezed and by +0.08% when stretched, so d ln m/d ln V is 0.09. The net moment doesn't change.", "The remaining notes are on the crystal's structure and ground state.", "The crystal's relaxation began in space group C2/m with 35 atoms in the primitive cell, and didn't keep that symmetry.", "The magnetic order is undecided, since the lowest states are too close to rank with confidence."]}, "run_times": {"this_property": ["Our DFT code, r²SCAN+U relaxation in a fixed cell, 9 runs (70 atoms, 60 k-points, spin-polarised): from 2.5 min (1 step) to 10 min (7 steps) on 16 vCPUs (AMD EPYC), summing to 70 min.", "Our DFT code, r²SCAN+U single point, 3 runs (35 atoms, 105 k-points, spin-polarised): 56 to 81 s each on 16 vCPUs (AMD EPYC), summing to 3.4 min.", "Our DFT code, r²SCAN+U single point with band energies, 3 runs (35 atoms, 105 k-points, bands at 32 k-points, spin-polarised): 58 to 73 s each on 16 vCPUs (AMD EPYC), summing to 3.3 min.", "Together these used 20 vCPU-hours."]}}